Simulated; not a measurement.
{"formula": "Tm6PuO12", "space_group": "R-3", "property": "band gap", "method": {"name": "HSE06, without phonons or spin–orbit coupling", "program": "our DFT code", "known_error": "We have no test on such magnets, and in our tests on four magnetic dioxides of actinides HSE06 missed the measured gap by 0.3 eV on average."}, "notes": ["Real 4f levels can lie within the gap, and absorb light below it.", "Spin–orbit coupling, which is left out, splits a partly filled f shell, and may change this gap markedly.", "Coordinates of k are in the reciprocal axes of the conventional cell.", "The remaining notes are on the crystal's structure and ground state.", "Tm is calculated as trivalent, with its 4f electrons held in the core, so their moment and levels are left out. Its PAW file is pslibrary's, regenerated with an added f projector that was set by agreement with VASP.", "Tm's empty 4f level may really lie below the conduction band, and narrow the gap.", "A partly filled 5f shell has several states in r²SCAN, and a calculation can end in one that is up to 0.1 eV per atom above the lowest, with another gap and another ranking of the magnetic orders.", "r²SCAN puts the filled 5f levels of plutonium too high and the empty ones too low, so the real gap may be much wider than r²SCAN's, as it was by 1.5 to 2 eV in our tests of three dioxides.", "The ground state's values with spin–orbit coupling are our DFT code's without it, plus the changes that VASP finds in r²SCAN, since our DFT code can't add it with our PAW files that hold 4f electrons in the core.", "r²SCAN can choose the wrong magnetic order, or give one to a crystal that really has none."], "caution": "The crystal's structure or ground state is in some doubt; see the notes after the results.", "values": {"band_gap_eV": 2.73, "gap_type": "direct", "valence_top_at": "zone-boundary point k = (0, 1, 0.5)", "conduction_bottom_at": "zone-boundary point k = (0, 1, 0.5)", "least_direct_gap_eV": 2.73, "band_gap_with_spin_orbit_eV": null}, "structure": {"cell": {"a": 9.743, "c": 9.193}, "sites": [["Tm", "18f", 0.0371, 0.251, 0.6406], ["Pu", "3a", 0, 0, 0], ["O", "18f", 0.0299, 0.2199, 0.3975], ["O", "18f", 0.036, 0.1976, 0.8857]], "relaxed_in": "r²SCAN", "starting_structure": "a calculated one from the Alexandria database"}, "ground_state": {"method": "r²SCAN", "program": "our DFT code", "energy_above_hull_meV_per_atom": 0, "band_gap_eV": 0.97, "band_gap_with_spin_orbit_eV": 0.94, "magnetic_order_without_4f_moments": "ferromagnetic", "kind_of_order_is_decided_in_this_method": false}, "notes_on_the_results": {"notes": ["Both edges belong to the majority spin.", "HSE06 with spin–orbit coupling isn't set up here for magnets. The change that the coupling makes in VASP's r²SCAN would leave a gap of 2.70 eV, but what it does to this partly filled shell there needn't hold in HSE06.", "The remaining notes are on the crystal's structure and ground state.", "The ground state's moments on plutonium are the spins alone, without the orbital moments that spin–orbit coupling brings. The real moments on plutonium, and their order, may be quite different, or they may vanish.", "The magnetic order is undecided, since the lowest states are too close to rank with confidence.", "A distortion to a lower symmetry strains the crystal by up to 0.6% and shifts atoms by up to 0.04 Å, which is averaged out in the structure that is given."]}, "run_times": {"this_property": ["Our DFT code, HSE06 single point with band energies, 2 runs (19 atoms, 36 k-points, bands at 7 k-points, spin-polarised): 11 to 15 min each on 16 vCPUs (AMD EPYC).", "Our DFT code, PBEsol+U single point, 2 runs (19 atoms, 18 k-points, spin-polarised): 9 to 22 s each on 4 vCPUs (AMD EPYC).", "Our DFT code, PBEsol+U search for the lowest filling of the orbitals (19 atoms, 18 k-points, spin-polarised, light settings): 50 s on 4 vCPUs (AMD EPYC).", "Together these used 6.9 vCPU-hours."]}}